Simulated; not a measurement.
{"formula": "C6H10GdN3O11P2", "space_group": "C2/c", "property": "magnetocrystalline anisotropy and orbital moments", "method": {"name": "r²SCAN with spin–orbit coupling, in the projected form, by second variation, and then self-consistently", "program": "dft", "known_error": "On insulators of Gd and Eu in our tests, the results that passed our checks missed the measured anisotropy by up to 0.4 meV for each such atom. r²SCAN has no unique form for spins that can tilt. On 60 random magnets with small cells, in the DFT code but with older PAW data and coarser k-meshes, the spin–orbit part in its multicollinear form, which we trust less, differed from the projected form's by a median of 21%, and had the other sign for 6."}, "notes": ["These values belong to the calculated collinear order, which may well not be the real one, and another order would have others.", "A half-filled f shell has next to no orbital moment, so its own anisotropy is small. In our tests on gadolinium and on compounds of it and of europium, the results that passed our checks missed the measured anisotropy by up to 0.4 meV for each such atom in insulators, in r²SCAN, and by up to 1.8 in metals, in PBEsol.", "The anisotropy is for 0 K, and includes the dipolar energy. We haven't tested the orbital moments against measurements.", "The remaining notes are on the crystal's structure and ground state.", "The gap in r²SCAN+rVV10 is typically 20 to 30% too narrow, by our tests.", "r²SCAN+rVV10 can choose the wrong magnetic order, or give one to a crystal that really has none."], "caution": "Some of these results are doubtful; see the notes after them.", "values": {"anisotropy_constant_MJ_per_m3": 0.03, "anisotropy_energy_meV_per_magnetic_atom": 0.065, "easy_axis": "b", "hard_axis": "[0.78 0 1]", "direction_is_clear_of_the_known_error": false, "spin_magnetisation_T": 0.24, "orbital_moments_μB": {"spins along b": {"Gd": 0.015}, "spins along [2 0 −3]": {"Gd": 0.015}}}, "structure": {"cell": {"a": 13.586, "b": 10.675, "c": 9.944, "beta": 107.94}, "sites": [["Gd", "4e", 0, 0.1365, 0.25], ["C", "8f", 0.1414, 0.237, 0.9252], ["C", "8f", 0.1785, 0.2548, 0.6972], ["C", "8f", 0.182, 0.2365, 0.083], ["P", "8f", 0.1539, 0.0989, 0.6198], ["O", "4e", 0, 0.5378, 0.25], ["O", "8f", 0.0638, 0.361, 0.3471], ["O", "8f", 0.0772, 0.0336, 0.6764], ["O", "8f", 0.1176, 0.2243, 0.1477], ["O", "8f", 0.127, 0.1139, 0.4621], ["O", "8f", 0.239, 0.4729, 0.3206], ["N", "4e", 0, 0.4227, 0.25], ["N", "8f", 0.2177, 0.2501, 0.8512], ["H", "8f", 0.0866, 0.315, 0.8952], ["H", "8f", 0.0975, 0.1501, 0.8927], ["H", "8f", 0.1071, 0.3096, 0.6658], ["H", "8f", 0.1829, 0.4354, 0.3502], ["H", "8f", 0.2349, 0.3027, 0.6576]], "relaxed_in": "r²SCAN+rVV10", "starting_structure": "a measured one from the Crystallography Open Database"}, "ground_state": {"method": "r²SCAN+rVV10", "program": "dft", "energy_above_hull_meV_per_atom": 302, "magnetic_order": "ferromagnetic", "kind_of_order_is_decided_in_this_method": false}, "notes_on_the_results": {"notes": ["Spin–orbit coupling is added to the collinear state by second variation, and then self-consistently. In r²SCAN the spin moments within atomic spheres are Gd 6.86 μB. Without spin–orbit coupling, and on a rough k-mesh, the gap is about 3.8 eV. With the coupling, the narrowest in the self-consistent runs is 3.76 eV.", "The easiest direction comes out as b. Spins along [2 0 −3] cost 0.065 meV per magnetic atom more, and along [0.78 0 1], the hardest, 0.102. The barrier between the first two is K = 0.0303 MJ/m³. K is less than semilocal functionals can miss by for half-filled f shells, so which direction is easier isn't settled.", "In meV per magnetic atom, the energy along [2 0 −3] less that along b is made of +0.075 from spin–orbit coupling in second variation, −0.001 from making it self-consistent and −0.009 from the dipolar fields between the atoms (without a sample's shape). Half the change in each element's spin–orbit energy is Gd +0.069, C +0.000, P −0.002, O +0.002, N +0.000, H +0.000. That splits what two elements cause together equally between them, and would add up to the first part if second order were exact.", "Orbital moments are means over a site's atoms, projected on orthogonalised (Löwdin) atomic orbitals, in second variation, and positive where parallel to the atom's spin.", "The anisotropy field 2|K|/M would be 0.321 T and the hardness 0.82, but no field, magnetic hardness or energy product is given as a value, since K's sign isn't settled.", "The dipolar part is summed over the spin density of the run without spin–orbit coupling. It leaves out each atom's field on itself, taking an atom to be all the points that lie nearest to it. With touching spheres as the atoms, it would be −0.008 meV per magnetic atom, in place of −0.009.", "In its projected form, r²SCAN sees the spin density only along the direction that is being tested, so a tilt of the spins away from that direction has no exchange field.", "The finest k-mesh has 144 points, with a smearing of 0.05 eV. The directions are compared by their free energies at that smearing. The PAW data and the cutoff, of 594 eV, are the defaults of the DFT code.", "The remaining notes are on the crystal's structure and ground state.", "The magnetic order is undecided, since the lowest states are too close to rank with confidence."]}, "run_times": {"this_property": ["r²SCAN single point (66 atoms, 18 k-points, spin-polarised): 56 s on 16 vCPUs (Intel Xeon).", "NumPy and SciPy, dipolar sum over the spin density: 1.8 min on 16 vCPUs (Intel Xeon).", "r²SCAN single point with force-theorem magnetic anisotropy, continued from the converged state, 2 runs (66 atoms, 18 k-points, spin-polarised): 2.9 min and 6.8 min (144-point k-mesh for the non-self-consistent bands) on 16 vCPUs (Intel Xeon).", "r²SCAN+SOC single point, 4 runs (66 atoms, 144 k-points, non-collinear): 8.8 to 13 min each on 16 vCPUs (Intel Xeon), summing to 44 min.", "Together these used 15 vCPU-hours."]}}